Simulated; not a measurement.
{"formula": "Na4Br3Cl", "space_group": "Pm-3m", "property": "Bader charges", "method": {"name": "r²SCAN+rVV10, with Bader's analysis of the density", "program": "our DFT code", "known_error": "In our tests on over 100 crystals, our DFT code's and VASP's mean charges of an element differed by 0.01 e in the median, and by about 0.3 e at most, in perchlorates, where our DFT code's match a calculation with all the electrons."}, "notes": ["A Bader charge is not an oxidation state: in a salt it's usually smaller, and in an alloy it also counts how the atoms share the space.", "Our own script averages the atoms' charges, and gives any maximum of the density on a bond between two like atoms of a non-metal or metalloid to those atoms.", "The remaining notes are on the crystal's structure and ground state.", "The gap of a halide in r²SCAN+rVV10 is typically 25 to 35% too narrow, by our tests."], "structure": {"cell": {"a": 5.823}, "sites": [["Na", "1a", 0, 0, 0], ["Na", "3c", 0, 0.5, 0.5], ["Br", "3d", 0.5, 0, 0], ["Cl", "1b", 0.5, 0.5, 0.5]], "relaxed_in": "r²SCAN+rVV10", "starting_structure": "a calculated one from the Alexandria database"}, "values": {"mean_charges_e": {"Na": 0.87, "Br": -0.87, "Cl": -0.9}, "mean_basin_volumes_Å3": {"Na": 9.4, "Br": 40.9, "Cl": 37.2}}, "ground_state": {"method": "r²SCAN+rVV10", "program": "our DFT code", "energy_above_hull_meV_per_atom": 9, "magnetic_order": "none"}, "run_times": {"this_property": ["Our DFT code, r²SCAN+rVV10 single point with Bader charges (8 atoms, 256 k-points): 12 s on 4 vCPUs (Intel Xeon)."]}}